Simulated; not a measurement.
{"material": "amorphous Dy₀.₈Mg₀.₂O₁.₄ on GaN", "family": "amorphous insulators on GaN and silicon carbide", "design": {"channel": "GaN", "host": "Dy", "guest": "Mg", "share": 0.2, "nitrogen": 0}, "what": "one periodic stack of amorphous Dy₀.₈Mg₀.₂O₁.₄ and GaN(0001), with two interfaces", "formula": "Dy36Ga120Mg9H18N120O72", "method": "Quenched from the melt with the learned potential PET-MAD, and partly relaxed in r²SCAN (our DFT code) with the channel's inner planes held. The barriers use this stack's line-up, HSE06 edges for the channel, and dielectric-dependent PBE0 edges for the vibrating glass. The channel is two mirrored halves, whose backs are capped with hydrogen and face each other across a gap.", "check_against_measurements": {"summary": "Barriers for holes were compared with 18 photoemission values from three groups, mostly of simple oxides on GaN. A change of insulator within one group's values was 0.63 eV off, against 1.03 eV for predicting no change, but among the metal oxides alone it was hardly better than predicting no change. Barriers for electrons failed the same check (1.6 eV off, no better than no change), and oxynitrides, the interface's own dipole and the other properties are unchecked.", "properties": {"barrier for holes": {"bar": "missed, with an error in a change of 0.63 eV, where 0.5 was allowed and predicting no change gives 1.03", "least_change_taken_as_resolved": "0.65 eV"}}, "failed": {"barrier for electrons": "an error in a change of 1.63 eV, against a bar of 0.50 and 1.60 for predicting no change"}}, "caveats": ["The learned potential treated Dy as Y. DFT has Dy with its 4f shell in the core, so the edges leave out any 4f levels.", "The hybrid's gaps of these glasses can miss those of real films by about 2 eV either way. Silica's is 9.9 eV against a measured 8.9 (Afanas'ev and Stesmans, 2000), and MgO's barriers on GaN are 2.3 eV for holes and 0.1 for electrons, against a measured 1.2 and 2.8 (Supardan and colleagues, 2019)."], "caution": "Some of these results are doubtful; see the notes after them.", "quench_ps": 13.8, "barriers_ev": {"electrons": 1.61, "holes": 0.661}, "r2scan_gap_at_one_k_point_ev": 2.17, "largest_force_left_ev_angstrom": 0.134, "structure_from_learned_potential": {"lattice_angstrom": [[9.567, 5.524, 0.0], [-9.567, 5.524, 0.0], [0.0, 0.0, 48.036]], "sites_fractional": [["Ga", 0.9988, 0.501, 0.5772], ["Ga", 0.1671, 0.8385, 0.5848], ["Ga", 0.9976, 0.9994, 0.5845], ["Ga", 0.1718, 0.343, 0.5834], ["Ga", 0.3357, 0.6688, 0.5883], ["Ga", 0.334, 0.1716, 0.5756], ["Ga", 0.5104, 0.5064, 0.5858], ["Ga", 0.6611, 0.8352, 0.5831], ["Ga", 0.5011, 0.0056, 0.5852], ["Ga", 0.6687, 0.3323, 0.5847], ["Ga", 0.8357, 0.6764, 0.585], ["Ga", 0.838, 0.1675, 0.585], ["N", 0.1688, 0.6686, 0.5722], ["N", 0.3349, 0.0043, 0.5701], ["N", 0.1656, 0.1708, 0.5707], ["N", 0.3422, 0.508, 0.5717], ["N", 0.4922, 0.8355, 0.5711], ["N", 0.5043, 0.3372, 0.5705], ["N", 0.6687, 0.6709, 0.5702], ["N", 0.8325, 0.0011, 0.5703], ["N", 0.6705, 0.1677, 0.5709], ["N", 0.8328, 0.5046, 0.5711], ["N", 0.0031, 0.837, 0.5703], ["N", 0.0014, 0.3355, 0.5699], ["Ga", 0.1697, 0.6686, 0.5301], ["Ga", 0.3341, 0.9986, 0.5292], ["Ga", 0.1641, 0.1666, 0.5292], ["Ga", 0.3358, 0.5025, 0.5309], ["Ga", 0.4986, 0.8332, 0.5306], ["Ga", 0.5027, 0.3364, 0.5292], ["Ga", 0.6669, 0.6674, 0.5301], ["Ga", 0.8327, 0.9998, 0.5301], ["Ga", 0.6672, 0.1661, 0.5305], ["Ga", 0.8317, 0.501, 0.5296], ["Ga", 0.0, 0.8336, 0.5302], ["Ga", 0.9994, 0.3316, 0.5291], ["N", 0.0, 0.5, 0.5167], ["N", 0.1667, 0.8333, 0.5167], ["N", 0.0, 0.0, 0.5167], ["N", 0.1667, 0.3333, 0.5167], ["N", 0.3333, 0.6667, 0.5167], ["N", 0.3333, 0.1667, 0.5167], ["N", 0.5, 0.5, 0.5167], ["N", 0.6667, 0.8333, 0.5167], ["N", 0.5, 0.0, 0.5167], ["N", 0.6667, 0.3333, 0.5167], ["N", 0.8333, 0.6667, 0.5167], ["N", 0.8333, 0.1667, 0.5167], ["Ga", 0.0, 0.5, 0.476], ["Ga", 0.1667, 0.8333, 0.476], ["Ga", 0.0, 0.0, 0.476], ["Ga", 0.1667, 0.3333, 0.476], ["Ga", 0.3333, 0.6667, 0.476], ["Ga", 0.3333, 0.1667, 0.476], ["Ga", 0.5, 0.5, 0.476], ["Ga", 0.6667, 0.8333, 0.476], ["Ga", 0.5, 0.0, 0.476], ["Ga", 0.6667, 0.3333, 0.476], ["Ga", 0.8333, 0.6667, 0.476], ["Ga", 0.8333, 0.1667, 0.476], ["N", 0.1667, 0.6667, 0.4626], ["N", 0.3333, 1.0, 0.4626], ["N", 0.1667, 0.1667, 0.4626], ["N", 0.3333, 0.5, 0.4626], ["N", 0.5, 0.8333, 0.4626], ["N", 0.5, 0.3333, 0.4626], ["N", 0.6667, 0.6667, 0.4626], ["N", 0.8333, 1.0, 0.4626], ["N", 0.6667, 0.1667, 0.4626], ["N", 0.8333, 0.5, 0.4626], ["N", 0.0, 0.8333, 0.4626], ["N", 1.0, 0.3333, 0.4626], ["Ga", 0.1667, 0.6667, 0.4219], ["Ga", 0.3333, 1.0, 0.4219], ["Ga", 0.1667, 0.1667, 0.4219], ["Ga", 0.3333, 0.5, 0.4219], ["Ga", 0.5, 0.8333, 0.4219], ["Ga", 0.5, 0.3333, 0.4219], ["Ga", 0.6667, 0.6667, 0.4219], ["Ga", 0.8333, 1.0, 0.4219], ["Ga", 0.6667, 0.1667, 0.4219], ["Ga", 0.8333, 0.5, 0.4219], ["Ga", 0.0, 0.8333, 0.4219], ["Ga", 1.0, 0.3333, 0.4219], ["N", 0.0, 0.5, 0.4086], ["N", 0.1667, 0.8333, 0.4086], ["N", 0.0, 0.0, 0.4086], ["N", 0.1667, 0.3333, 0.4086], ["N", 0.3333, 0.6667, 0.4086], ["N", 0.3333, 0.1667, 0.4086], ["N", 0.5, 0.5, 0.4086], ["N", 0.6667, 0.8333, 0.4086], ["N", 0.5, 0.0, 0.4086], ["N", 0.6667, 0.3333, 0.4086], ["N", 0.8333, 0.6667, 0.4086], ["N", 0.8333, 0.1667, 0.4086], ["Ga", 0.0, 0.5, 0.3678], ["Ga", 0.1667, 0.8333, 0.3678], ["Ga", 0.0, 0.0, 0.3678], ["Ga", 0.1667, 0.3333, 0.3678], ["Ga", 0.3333, 0.6667, 0.3678], ["Ga", 0.3333, 0.1667, 0.3678], ["Ga", 0.5, 0.5, 0.3678], ["Ga", 0.6667, 0.8333, 0.3678], ["Ga", 0.5, 0.0, 0.3678], ["Ga", 0.6667, 0.3333, 0.3678], ["Ga", 0.8333, 0.6667, 0.3678], ["Ga", 0.8333, 0.1667, 0.3678], ["N", 0.1667, 0.6667, 0.3545], ["N", 0.3333, 1.0, 0.3545], ["N", 0.1667, 0.1667, 0.3545], ["N", 0.3333, 0.5, 0.3545], ["N", 0.5, 0.8333, 0.3545], ["N", 0.5, 0.3333, 0.3545], ["N", 0.6667, 0.6667, 0.3545], ["N", 0.8333, 1.0, 0.3545], ["N", 0.6667, 0.1667, 0.3545], ["N", 0.8333, 0.5, 0.3545], ["N", 0.0, 0.8333, 0.3545], ["N", 1.0, 0.3333, 0.3545], ["H", 0.3333, 1.0, 0.3333], ["H", 0.1667, 0.1667, 0.3333], ["H", 0.3333, 0.5, 0.3333], ["H", 0.5, 0.8333, 0.3333], ["H", 0.6667, 0.6667, 0.3333], ["H", 0.6667, 0.1667, 0.3333], ["H", 0.8333, 0.5, 0.3333], ["H", 0.0, 0.8333, 0.3333], ["H", 1.0, 0.3333, 0.3333], ["Ga", 0.9996, 0.4963, 0.0099], ["Ga", 0.1703, 0.8386, 0.0004], ["Ga", 0.0101, 0.9981, 0.0019], ["Ga", 0.1604, 0.3233, 0.9999], ["Ga", 0.3314, 0.6633, 0.9983], ["Ga", 0.3371, 0.1711, 0.9997], ["Ga", 0.5011, 0.4999, 0.9981], ["Ga", 0.6735, 0.8333, 0.9972], ["Ga", 0.5028, 0.9971, 0.9995], ["Ga", 0.6642, 0.3284, 0.9966], ["Ga", 0.8421, 0.668, 0.9969], ["Ga", 0.8298, 0.1669, 0.0026], ["N", 0.1671, 0.6677, 0.0136], ["N", 0.3364, 0.0008, 0.0134], ["N", 0.1712, 0.167, 0.0149], ["N", 0.3311, 0.4961, 0.012], ["N", 0.5017, 0.8271, 0.0118], ["N", 0.5056, 0.3378, 0.0128], ["N", 0.6723, 0.6652, 0.0114], ["N", 0.8384, 0.0003, 0.0131], ["N", 0.6632, 0.1666, 0.0142], ["N", 0.8312, 0.4969, 0.0122], ["N", 0.0011, 0.8276, 0.0143], ["N", 1.0, 0.3305, 0.0155], ["Ga", 0.1697, 0.6698, 0.055], ["Ga", 0.3344, 0.0011, 0.0537], ["Ga", 0.1679, 0.1668, 0.0546], ["Ga", 0.3337, 0.4995, 0.053], ["Ga", 0.5011, 0.8328, 0.053], ["Ga", 0.5008, 0.3342, 0.0532], ["Ga", 0.6672, 0.6666, 0.0526], ["Ga", 0.8335, 0.9988, 0.0537], ["Ga", 0.6652, 0.1671, 0.0541], ["Ga", 0.8292, 0.4996, 0.0542], ["Ga", 0.9996, 0.8319, 0.0543], ["Ga", 0.0004, 0.3306, 0.0559], ["N", 0.0, 0.5, 0.0674], ["N", 0.1667, 0.8333, 0.0674], ["N", 0.0, 0.0, 0.0674], ["N", 0.1667, 0.3333, 0.0674], ["N", 0.3333, 0.6667, 0.0674], ["N", 0.3333, 0.1667, 0.0674], ["N", 0.5, 0.5, 0.0674], ["N", 0.6667, 0.8333, 0.0674], ["N", 0.5, 0.0, 0.0674], ["N", 0.6667, 0.3333, 0.0674], ["N", 0.8333, 0.6667, 0.0674], ["N", 0.8333, 0.1667, 0.0674], ["Ga", 0.0, 0.5, 0.1081], ["Ga", 0.1667, 0.8333, 0.1081], ["Ga", 0.0, 0.0, 0.1081], ["Ga", 0.1667, 0.3333, 0.1081], ["Ga", 0.3333, 0.6667, 0.1081], ["Ga", 0.3333, 0.1667, 0.1081], ["Ga", 0.5, 0.5, 0.1081], ["Ga", 0.6667, 0.8333, 0.1081], ["Ga", 0.5, 0.0, 0.1081], ["Ga", 0.6667, 0.3333, 0.1081], ["Ga", 0.8333, 0.6667, 0.1081], ["Ga", 0.8333, 0.1667, 0.1081], ["N", 0.1667, 0.6667, 0.1215], ["N", 0.3333, 1.0, 0.1215], ["N", 0.1667, 0.1667, 0.1215], ["N", 0.3333, 0.5, 0.1215], ["N", 0.5, 0.8333, 0.1215], ["N", 0.5, 0.3333, 0.1215], ["N", 0.6667, 0.6667, 0.1215], ["N", 0.8333, 1.0, 0.1215], ["N", 0.6667, 0.1667, 0.1215], ["N", 0.8333, 0.5, 0.1215], ["N", 0.0, 0.8333, 0.1215], ["N", 1.0, 0.3333, 0.1215], ["Ga", 0.1667, 0.6667, 0.1622], ["Ga", 0.3333, 1.0, 0.1622], ["Ga", 0.1667, 0.1667, 0.1622], ["Ga", 0.3333, 0.5, 0.1622], ["Ga", 0.5, 0.8333, 0.1622], ["Ga", 0.5, 0.3333, 0.1622], ["Ga", 0.6667, 0.6667, 0.1622], ["Ga", 0.8333, 1.0, 0.1622], ["Ga", 0.6667, 0.1667, 0.1622], ["Ga", 0.8333, 0.5, 0.1622], ["Ga", 0.0, 0.8333, 0.1622], ["Ga", 1.0, 0.3333, 0.1622], ["N", 0.0, 0.5, 0.1755], ["N", 0.1667, 0.8333, 0.1755], ["N", 0.0, 0.0, 0.1755], ["N", 0.1667, 0.3333, 0.1755], ["N", 0.3333, 0.6667, 0.1755], ["N", 0.3333, 0.1667, 0.1755], ["N", 0.5, 0.5, 0.1755], ["N", 0.6667, 0.8333, 0.1755], ["N", 0.5, 0.0, 0.1755], ["N", 0.6667, 0.3333, 0.1755], ["N", 0.8333, 0.6667, 0.1755], ["N", 0.8333, 0.1667, 0.1755], ["Ga", 0.0, 0.5, 0.2163], ["Ga", 0.1667, 0.8333, 0.2163], ["Ga", 0.0, 0.0, 0.2163], ["Ga", 0.1667, 0.3333, 0.2163], ["Ga", 0.3333, 0.6667, 0.2163], ["Ga", 0.3333, 0.1667, 0.2163], ["Ga", 0.5, 0.5, 0.2163], ["Ga", 0.6667, 0.8333, 0.2163], ["Ga", 0.5, 0.0, 0.2163], ["Ga", 0.6667, 0.3333, 0.2163], ["Ga", 0.8333, 0.6667, 0.2163], ["Ga", 0.8333, 0.1667, 0.2163], ["N", 0.1667, 0.6667, 0.2296], ["N", 0.3333, 1.0, 0.2296], ["N", 0.1667, 0.1667, 0.2296], ["N", 0.3333, 0.5, 0.2296], ["N", 0.5, 0.8333, 0.2296], ["N", 0.5, 0.3333, 0.2296], ["N", 0.6667, 0.6667, 0.2296], ["N", 0.8333, 1.0, 0.2296], ["N", 0.6667, 0.1667, 0.2296], ["N", 0.8333, 0.5, 0.2296], ["N", 0.0, 0.8333, 0.2296], ["N", 1.0, 0.3333, 0.2296], ["H", 0.3333, 1.0, 0.2508], ["H", 0.1667, 0.1667, 0.2508], ["H", 0.3333, 0.5, 0.2508], ["H", 0.5, 0.8333, 0.2508], ["H", 0.6667, 0.6667, 0.2508], ["H", 0.6667, 0.1667, 0.2508], ["H", 0.8333, 0.5, 0.2508], ["H", 0.0, 0.8333, 0.2508], ["H", 1.0, 0.3333, 0.2508], ["Dy", 0.679, 0.4575, 0.7706], ["O", 0.1772, 0.6479, 0.7007], ["O", 0.5226, 0.8759, 0.7905], ["O", 0.5306, 0.4964, 0.6236], ["Dy", 0.3231, 0.2593, 0.7037], ["Dy", 0.9451, 0.4305, 0.697], ["O", 0.1284, 0.0601, 0.7242], ["O", 0.3549, 0.1817, 0.9625], ["Dy", 0.4783, 0.0436, 0.7792], ["O", 0.7133, 0.6709, 0.7611], ["O", 0.0881, 0.7421, 0.9094], ["O", 0.7976, 0.1794, 0.7246], ["O", 0.9946, 0.1672, 0.7713], ["O", 0.3336, 0.6663, 0.6278], ["Dy", 0.8674, 0.6601, 0.89], ["O", 0.9378, 0.9316, 0.8065], ["O", 0.189, 0.2814, 0.8198], ["O", 0.3706, 0.8773, 0.6705], ["O", 0.1766, 0.3655, 0.6205], ["Dy", 0.2719, 0.4507, 0.9389], ["O", 0.4062, 0.868, 0.87], ["O", 0.501, 0.9955, 0.9618], ["O", 0.5021, 0.7128, 0.7316], ["O", 0.6698, 0.3303, 0.9581], ["Mg", 0.4488, 0.226, 0.8182], ["O", 0.016, 0.193, 0.8673], ["O", 0.657, 0.9582, 0.6705], ["Dy", 0.3598, 0.4732, 0.6466], ["O", 0.7605, 0.6879, 0.6806], ["Dy", 0.562, 0.5193, 0.848], ["Dy", 0.8992, 0.0488, 0.9468], ["O", 0.9091, 0.8802, 0.908], ["O", 0.2186, 0.328, 0.7333], ["O", 0.9131, 0.3113, 0.8157], ["Dy", 0.8833, 0.3038, 0.7683], ["O", 0.8101, 0.4682, 0.7284], ["Mg", 0.871, 0.0067, 0.8837], ["Dy", 0.4986, 0.3357, 0.931], ["O", 0.4303, 0.2651, 0.8572], ["O", 0.498, 0.5105, 0.9589], ["O", 0.6336, 0.8327, 0.6203], ["O", 0.3429, 0.1419, 0.784], ["O", 0.8719, 0.6693, 0.958], ["Dy", 0.2693, 0.5388, 0.7254], ["Dy", 0.2467, 0.2882, 0.8678], ["Dy", 0.3139, 0.0381, 0.6509], ["O", 0.0383, 0.9924, 0.9648], ["O", 0.5249, 0.3815, 0.7309], ["Dy", 0.2426, 0.2719, 0.7756], ["O", 0.3186, 0.3334, 0.91], ["O", 0.6554, 0.2419, 0.7678], ["O", 0.0584, 0.3194, 0.6855], ["O", 0.3543, 0.504, 0.8564], ["O", 0.8256, 0.9199, 0.7301], ["O", 0.271, 0.6283, 0.9617], ["Dy", 0.9612, 0.1388, 0.8205], ["Mg", 0.3446, 0.0113, 0.9481], ["Dy", 0.6132, 0.602, 0.7158], ["Dy", 0.7992, 0.8544, 0.6462], ["Dy", 0.6944, 0.1623, 0.6471], ["O", 0.99, 0.0019, 0.6219], ["Dy", 0.9955, 0.161, 0.7206], ["O", 0.7204, 0.3123, 0.6788], ["O", 0.8644, 0.1815, 0.6229], ["Mg", 0.2575, 0.4929, 0.8203], ["O", 0.0492, 0.7941, 0.7395], ["O", 0.7146, 0.8404, 0.9598], ["O", 0.6799, 0.3285, 0.622], ["O", 0.4106, 0.4977, 0.6914], ["O", 0.8317, 0.6908, 0.6225], ["Dy", 0.9241, 0.3144, 0.8864], ["Dy", 0.168, 0.7026, 0.6539], ["O", 0.3268, 0.5106, 0.7805], ["Dy", 0.6449, 0.9426, 0.7155], ["Dy", 0.5493, 0.8894, 0.8357], ["Dy", 0.9526, 0.519, 0.8263], ["O", 0.176, 0.8377, 0.9615], ["O", 0.7037, 0.2448, 0.8889], ["Dy", 0.9738, 0.8651, 0.7005], ["O", 0.4855, 0.9937, 0.7338], ["O", 0.4097, 0.1239, 0.6937], ["Dy", 0.0854, 0.6237, 0.9447], ["O", 0.1159, 0.2929, 0.963], ["O", 0.8951, 0.5264, 0.7837], ["Mg", 0.7908, 0.8096, 0.8306], ["O", 0.6612, 0.5493, 0.9075], ["O", 0.5556, 0.4245, 0.8082], ["O", 0.8184, 0.1705, 0.9653], ["O", 0.7995, 0.6546, 0.8479], ["Dy", 0.2055, 0.668, 0.8771], ["O", 0.9554, 0.5247, 0.8719], ["O", 0.2737, 0.2313, 0.6578], ["Dy", 0.6158, 0.2393, 0.7191], ["Dy", 0.7484, 0.5094, 0.6496], ["Mg", 0.0219, 0.8519, 0.9394], ["Dy", 0.4963, 0.1136, 0.8727], ["Dy", 0.533, 0.6919, 0.7789], ["O", 0.7698, 0.9637, 0.8481], ["Dy", 0.6632, 0.1517, 0.9351], ["O", 0.1389, 0.8797, 0.6758], ["O", 0.0517, 0.4622, 0.7427], ["O", 0.4995, 0.023, 0.6236], ["Mg", 0.4942, 0.8543, 0.6436], ["Mg", 0.6887, 0.6641, 0.9428], ["O", 0.4518, 0.12, 0.916], ["Dy", 0.2825, 0.8922, 0.7105], ["O", 0.5167, 0.085, 0.8259], ["O", 0.1729, 0.6062, 0.8329], ["O", 0.1264, 0.495, 0.9112], ["O", 0.5869, 0.7062, 0.8242], ["Dy", 0.9411, 0.8904, 0.7637], ["O", 0.9542, 0.5409, 0.658], ["O", 0.8296, 0.1138, 0.9107], ["Dy", 0.0478, 0.189, 0.6482], ["O", 0.941, 0.0167, 0.6782], ["O", 0.1947, 0.8576, 0.6216], ["Mg", 0.9873, 0.601, 0.7478]]}, "structure_after_r2scan": {"lattice_angstrom": [[9.567, 5.524, 0.0], [-9.567, 5.524, 0.0], [0.0, 0.0, 48.036]], "sites_fractional": [["Ga", 0.9983, 0.5002, 0.5777], ["Ga", 0.1665, 0.8378, 0.5851], ["Ga", 0.9959, 0.9976, 0.5849], ["Ga", 0.1705, 0.3416, 0.5836], ["Ga", 0.3349, 0.6676, 0.5884], ["Ga", 0.3335, 0.1707, 0.5763], ["Ga", 0.5087, 0.5047, 0.5862], ["Ga", 0.66, 0.8339, 0.5837], ["Ga", 0.5003, 0.0049, 0.5853], ["Ga", 0.6685, 0.3317, 0.5849], ["Ga", 0.8344, 0.6751, 0.5855], ["Ga", 0.8366, 0.1661, 0.5852], ["N", 0.1684, 0.668, 0.5722], ["N", 0.3343, 0.0033, 0.5702], ["N", 0.1645, 0.1693, 0.5709], ["N", 0.341, 0.5067, 0.5717], ["N", 0.4919, 0.8348, 0.5712], ["N", 0.5038, 0.3363, 0.5706], ["N", 0.6674, 0.6698, 0.5705], ["N", 0.8313, 0.9996, 0.5704], ["N", 0.6699, 0.167, 0.5709], ["N", 0.8325, 0.5042, 0.5711], ["N", 0.002, 0.8359, 0.5705], ["N", 0.0003, 0.3344, 0.57], ["Ga", 0.1695, 0.6685, 0.5304], ["Ga", 0.3341, 0.9986, 0.5295], ["Ga", 0.1639, 0.1664, 0.5295], ["Ga", 0.3358, 0.5026, 0.5311], ["Ga", 0.4986, 0.8332, 0.5309], ["Ga", 0.5026, 0.3363, 0.5296], ["Ga", 0.6668, 0.6674, 0.5305], ["Ga", 0.8324, 0.9995, 0.5304], ["Ga", 0.6671, 0.166, 0.5307], ["Ga", 0.8317, 0.5012, 0.5299], ["Ga", 0.9998, 0.8334, 0.5305], ["Ga", 0.9993, 0.3316, 0.5293], ["N", 0.0, 0.5, 0.5167], ["N", 0.1667, 0.8333, 0.5167], ["N", 0.0, 0.0, 0.5167], ["N", 0.1667, 0.3333, 0.5167], ["N", 0.3333, 0.6667, 0.5167], ["N", 0.3333, 0.1667, 0.5167], ["N", 0.5, 0.5, 0.5167], ["N", 0.6667, 0.8333, 0.5167], ["N", 0.5, 0.0, 0.5167], ["N", 0.6667, 0.3333, 0.5167], ["N", 0.8333, 0.6667, 0.5167], ["N", 0.8333, 0.1667, 0.5167], ["Ga", 0.0, 0.5, 0.476], ["Ga", 0.1667, 0.8333, 0.476], ["Ga", 0.0, 0.0, 0.476], ["Ga", 0.1667, 0.3333, 0.476], ["Ga", 0.3333, 0.6667, 0.476], ["Ga", 0.3333, 0.1667, 0.476], ["Ga", 0.5, 0.5, 0.476], ["Ga", 0.6667, 0.8333, 0.476], ["Ga", 0.5, 0.0, 0.476], ["Ga", 0.6667, 0.3333, 0.476], ["Ga", 0.8333, 0.6667, 0.476], ["Ga", 0.8333, 0.1667, 0.476], ["N", 0.1667, 0.6667, 0.4626], ["N", 0.3333, 1.0, 0.4626], ["N", 0.1667, 0.1667, 0.4626], ["N", 0.3333, 0.5, 0.4626], ["N", 0.5, 0.8333, 0.4626], ["N", 0.5, 0.3333, 0.4626], ["N", 0.6667, 0.6667, 0.4626], ["N", 0.8333, 1.0, 0.4626], ["N", 0.6667, 0.1667, 0.4626], ["N", 0.8333, 0.5, 0.4626], ["N", 0.0, 0.8333, 0.4626], ["N", 1.0, 0.3333, 0.4626], ["Ga", 0.1667, 0.6667, 0.4219], ["Ga", 0.3333, 1.0, 0.4219], ["Ga", 0.1667, 0.1667, 0.4219], ["Ga", 0.3333, 0.5, 0.4219], ["Ga", 0.5, 0.8333, 0.4219], ["Ga", 0.5, 0.3333, 0.4219], ["Ga", 0.6667, 0.6667, 0.4219], ["Ga", 0.8333, 1.0, 0.4219], ["Ga", 0.6667, 0.1667, 0.4219], ["Ga", 0.8333, 0.5, 0.4219], ["Ga", 0.0, 0.8333, 0.4219], ["Ga", 1.0, 0.3333, 0.4219], ["N", 0.0, 0.5, 0.4086], ["N", 0.1667, 0.8333, 0.4086], ["N", 0.0, 0.0, 0.4086], ["N", 0.1667, 0.3333, 0.4086], ["N", 0.3333, 0.6667, 0.4086], ["N", 0.3333, 0.1667, 0.4086], ["N", 0.5, 0.5, 0.4086], ["N", 0.6667, 0.8333, 0.4086], ["N", 0.5, 0.0, 0.4086], ["N", 0.6667, 0.3333, 0.4086], ["N", 0.8333, 0.6667, 0.4086], ["N", 0.8333, 0.1667, 0.4086], ["Ga", 0.0, 0.5, 0.3678], ["Ga", 0.1667, 0.8333, 0.3678], ["Ga", 0.0, 0.0, 0.3678], ["Ga", 0.1667, 0.3333, 0.3678], ["Ga", 0.3333, 0.6667, 0.3678], ["Ga", 0.3333, 0.1667, 0.3678], ["Ga", 0.5, 0.5, 0.3678], ["Ga", 0.6667, 0.8333, 0.3678], ["Ga", 0.5, 0.0, 0.3678], ["Ga", 0.6667, 0.3333, 0.3678], ["Ga", 0.8333, 0.6667, 0.3678], ["Ga", 0.8333, 0.1667, 0.3678], ["N", 0.1667, 0.6667, 0.3545], ["N", 0.3333, 1.0, 0.3545], ["N", 0.1667, 0.1667, 0.3545], ["N", 0.3333, 0.5, 0.3545], ["N", 0.5, 0.8333, 0.3545], ["N", 0.5, 0.3333, 0.3545], ["N", 0.6667, 0.6667, 0.3545], ["N", 0.8333, 1.0, 0.3545], ["N", 0.6667, 0.1667, 0.3545], ["N", 0.8333, 0.5, 0.3545], ["N", 0.0, 0.8333, 0.3545], ["N", 1.0, 0.3333, 0.3545], ["H", 0.3333, 1.0, 0.3333], ["H", 0.1667, 0.1667, 0.3333], ["H", 0.3333, 0.5, 0.3333], ["H", 0.5, 0.8333, 0.3333], ["H", 0.6667, 0.6667, 0.3333], ["H", 0.6667, 0.1667, 0.3333], ["H", 0.8333, 0.5, 0.3333], ["H", 0.0, 0.8333, 0.3333], ["H", 1.0, 0.3333, 0.3333], ["Ga", 0.9991, 0.4966, 0.0098], ["Ga", 0.1687, 0.838, 0.0002], ["Ga", 0.0095, 0.9981, 0.0015], ["Ga", 0.159, 0.3231, 0.9999], ["Ga", 0.3294, 0.6632, 0.9982], ["Ga", 0.336, 0.1714, 0.9998], ["Ga", 0.4991, 0.499, 0.9981], ["Ga", 0.6713, 0.8319, 0.9975], ["Ga", 0.5013, 0.9968, 0.9994], ["Ga", 0.6632, 0.328, 0.9966], ["Ga", 0.8408, 0.6673, 0.9973], ["Ga", 0.8285, 0.1666, 0.0023], ["N", 0.1663, 0.6682, 0.0138], ["N", 0.3351, 0.0007, 0.0133], ["N", 0.1698, 0.1667, 0.0148], ["N", 0.3298, 0.4961, 0.012], ["N", 0.5005, 0.8271, 0.0118], ["N", 0.5049, 0.3376, 0.0128], ["N", 0.6708, 0.6644, 0.0115], ["N", 0.8372, 0.9998, 0.0128], ["N", 0.662, 0.166, 0.0141], ["N", 0.8304, 0.4964, 0.0124], ["N", 0.0003, 0.8279, 0.0142], ["N", 0.9984, 0.3302, 0.0153], ["Ga", 0.1696, 0.67, 0.0549], ["Ga", 0.3342, 0.001, 0.0536], ["Ga", 0.1677, 0.1667, 0.0544], ["Ga", 0.3335, 0.4994, 0.053], ["Ga", 0.5008, 0.8328, 0.0529], ["Ga", 0.5007, 0.3342, 0.0532], ["Ga", 0.667, 0.6664, 0.0526], ["Ga", 0.8335, 0.9989, 0.0535], ["Ga", 0.6649, 0.1669, 0.054], ["Ga", 0.829, 0.4994, 0.0541], ["Ga", 0.9996, 0.8321, 0.0542], ["Ga", 0.0002, 0.3305, 0.0557], ["N", 0.0, 0.5, 0.0674], ["N", 0.1667, 0.8333, 0.0674], ["N", 0.0, 0.0, 0.0674], ["N", 0.1667, 0.3333, 0.0674], ["N", 0.3333, 0.6667, 0.0674], ["N", 0.3333, 0.1667, 0.0674], ["N", 0.5, 0.5, 0.0674], ["N", 0.6667, 0.8333, 0.0674], ["N", 0.5, 0.0, 0.0674], ["N", 0.6667, 0.3333, 0.0674], ["N", 0.8333, 0.6667, 0.0674], ["N", 0.8333, 0.1667, 0.0674], ["Ga", 0.0, 0.5, 0.1081], ["Ga", 0.1667, 0.8333, 0.1081], ["Ga", 0.0, 0.0, 0.1081], ["Ga", 0.1667, 0.3333, 0.1081], ["Ga", 0.3333, 0.6667, 0.1081], ["Ga", 0.3333, 0.1667, 0.1081], ["Ga", 0.5, 0.5, 0.1081], ["Ga", 0.6667, 0.8333, 0.1081], ["Ga", 0.5, 0.0, 0.1081], ["Ga", 0.6667, 0.3333, 0.1081], ["Ga", 0.8333, 0.6667, 0.1081], ["Ga", 0.8333, 0.1667, 0.1081], ["N", 0.1667, 0.6667, 0.1215], ["N", 0.3333, 1.0, 0.1215], ["N", 0.1667, 0.1667, 0.1215], ["N", 0.3333, 0.5, 0.1215], ["N", 0.5, 0.8333, 0.1215], ["N", 0.5, 0.3333, 0.1215], ["N", 0.6667, 0.6667, 0.1215], ["N", 0.8333, 1.0, 0.1215], ["N", 0.6667, 0.1667, 0.1215], ["N", 0.8333, 0.5, 0.1215], ["N", 0.0, 0.8333, 0.1215], ["N", 1.0, 0.3333, 0.1215], ["Ga", 0.1667, 0.6667, 0.1622], ["Ga", 0.3333, 1.0, 0.1622], ["Ga", 0.1667, 0.1667, 0.1622], ["Ga", 0.3333, 0.5, 0.1622], ["Ga", 0.5, 0.8333, 0.1622], ["Ga", 0.5, 0.3333, 0.1622], ["Ga", 0.6667, 0.6667, 0.1622], ["Ga", 0.8333, 1.0, 0.1622], ["Ga", 0.6667, 0.1667, 0.1622], ["Ga", 0.8333, 0.5, 0.1622], ["Ga", 0.0, 0.8333, 0.1622], ["Ga", 1.0, 0.3333, 0.1622], ["N", 0.0, 0.5, 0.1755], ["N", 0.1667, 0.8333, 0.1755], ["N", 0.0, 0.0, 0.1755], ["N", 0.1667, 0.3333, 0.1755], ["N", 0.3333, 0.6667, 0.1755], ["N", 0.3333, 0.1667, 0.1755], ["N", 0.5, 0.5, 0.1755], ["N", 0.6667, 0.8333, 0.1755], ["N", 0.5, 0.0, 0.1755], ["N", 0.6667, 0.3333, 0.1755], ["N", 0.8333, 0.6667, 0.1755], ["N", 0.8333, 0.1667, 0.1755], ["Ga", 0.0, 0.5, 0.2163], ["Ga", 0.1667, 0.8333, 0.2163], ["Ga", 0.0, 0.0, 0.2163], ["Ga", 0.1667, 0.3333, 0.2163], ["Ga", 0.3333, 0.6667, 0.2163], ["Ga", 0.3333, 0.1667, 0.2163], ["Ga", 0.5, 0.5, 0.2163], ["Ga", 0.6667, 0.8333, 0.2163], ["Ga", 0.5, 0.0, 0.2163], ["Ga", 0.6667, 0.3333, 0.2163], ["Ga", 0.8333, 0.6667, 0.2163], ["Ga", 0.8333, 0.1667, 0.2163], ["N", 0.1667, 0.6667, 0.2296], ["N", 0.3333, 1.0, 0.2296], ["N", 0.1667, 0.1667, 0.2296], ["N", 0.3333, 0.5, 0.2296], ["N", 0.5, 0.8333, 0.2296], ["N", 0.5, 0.3333, 0.2296], ["N", 0.6667, 0.6667, 0.2296], ["N", 0.8333, 1.0, 0.2296], ["N", 0.6667, 0.1667, 0.2296], ["N", 0.8333, 0.5, 0.2296], ["N", 0.0, 0.8333, 0.2296], ["N", 1.0, 0.3333, 0.2296], ["H", 0.3333, 1.0, 0.2508], ["H", 0.1667, 0.1667, 0.2508], ["H", 0.3333, 0.5, 0.2508], ["H", 0.5, 0.8333, 0.2508], ["H", 0.6667, 0.6667, 0.2508], ["H", 0.6667, 0.1667, 0.2508], ["H", 0.8333, 0.5, 0.2508], ["H", 0.0, 0.8333, 0.2508], ["H", 1.0, 0.3333, 0.2508], ["Dy", 0.664, 0.4481, 0.7706], ["O", 0.1745, 0.6455, 0.7], ["O", 0.5221, 0.88, 0.7903], ["O", 0.5234, 0.4905, 0.6239], ["Dy", 0.3142, 0.2543, 0.7044], ["Dy", 0.9383, 0.4308, 0.6975], ["O", 0.1232, 0.0594, 0.7252], ["O", 0.3521, 0.1825, 0.9626], ["Dy", 0.4686, 0.0395, 0.7791], ["O", 0.6872, 0.6502, 0.7597], ["O", 0.0829, 0.7388, 0.9089], ["O", 0.7929, 0.1782, 0.7252], ["O", 0.0001, 0.1636, 0.7713], ["O", 0.3295, 0.664, 0.6278], ["Dy", 0.8607, 0.657, 0.8893], ["O", 0.9377, 0.9319, 0.8068], ["O", 0.1878, 0.2854, 0.8198], ["O", 0.3657, 0.877, 0.6702], ["O", 0.1723, 0.3619, 0.6206], ["Dy", 0.2694, 0.4524, 0.9391], ["O", 0.3985, 0.8649, 0.8694], ["O", 0.4956, 0.9936, 0.9618], ["O", 0.4968, 0.7119, 0.7307], ["O", 0.666, 0.3267, 0.9582], ["Mg", 0.4281, 0.2142, 0.8184], ["O", 0.0116, 0.1908, 0.8673], ["O", 0.6542, 0.9583, 0.6709], ["Dy", 0.3535, 0.469, 0.6472], ["O", 0.7542, 0.6869, 0.6811], ["Dy", 0.5521, 0.5168, 0.8461], ["Dy", 0.8889, 0.0405, 0.9466], ["O", 0.9009, 0.8738, 0.9079], ["O", 0.2092, 0.3271, 0.7331], ["O", 0.9067, 0.3051, 0.8152], ["Dy", 0.875, 0.3015, 0.7681], ["O", 0.7983, 0.466, 0.7282], ["Mg", 0.8646, 0.0021, 0.8833], ["Dy", 0.495, 0.3347, 0.9307], ["O", 0.4193, 0.2595, 0.8574], ["O", 0.4948, 0.5085, 0.9592], ["O", 0.6309, 0.8309, 0.6208], ["O", 0.3224, 0.1286, 0.784], ["O", 0.8702, 0.667, 0.9585], ["Dy", 0.2637, 0.5384, 0.7258], ["Dy", 0.2427, 0.2914, 0.8683], ["Dy", 0.3086, 0.0354, 0.6519], ["O", 0.0343, 0.9908, 0.9643], ["O", 0.5106, 0.3694, 0.7313], ["Dy", 0.2477, 0.2826, 0.7759], ["O", 0.3181, 0.337, 0.9101], ["O", 0.6462, 0.2353, 0.7675], ["O", 0.045, 0.315, 0.6847], ["O", 0.348, 0.507, 0.8566], ["O", 0.8272, 0.9223, 0.7321], ["O", 0.2666, 0.6287, 0.9619], ["Dy", 0.9608, 0.1379, 0.8206], ["Mg", 0.3399, 0.0117, 0.9483], ["Dy", 0.6037, 0.5933, 0.7162], ["Dy", 0.7964, 0.8523, 0.6469], ["Dy", 0.6912, 0.1602, 0.6475], ["O", 0.9853, 0.9981, 0.6223], ["Dy", 0.9894, 0.1614, 0.7198], ["O", 0.7137, 0.3104, 0.6789], ["O", 0.86, 0.1773, 0.623], ["Mg", 0.2531, 0.4952, 0.82], ["O", 0.0496, 0.7948, 0.7396], ["O", 0.7087, 0.8356, 0.96], ["O", 0.6823, 0.3297, 0.6221], ["O", 0.4011, 0.4914, 0.6918], ["O", 0.8259, 0.6875, 0.6229], ["Dy", 0.9189, 0.3103, 0.8868], ["Dy", 0.1639, 0.7009, 0.6541], ["O", 0.3222, 0.5163, 0.7798], ["Dy", 0.6432, 0.9397, 0.7162], ["Dy", 0.5456, 0.8893, 0.8354], ["Dy", 0.943, 0.5098, 0.8263], ["O", 0.1726, 0.8367, 0.9613], ["O", 0.6972, 0.2376, 0.8886], ["Dy", 0.9657, 0.8579, 0.7017], ["O", 0.4819, 0.99, 0.7335], ["O", 0.4005, 0.1176, 0.6943], ["Dy", 0.0809, 0.6229, 0.9444], ["O", 0.1143, 0.2943, 0.9631], ["O", 0.8803, 0.5142, 0.7838], ["Mg", 0.7858, 0.8072, 0.8294], ["O", 0.6605, 0.5455, 0.9086], ["O", 0.5305, 0.4118, 0.8071], ["O", 0.8129, 0.1664, 0.965], ["O", 0.7877, 0.6492, 0.8475], ["Dy", 0.1986, 0.6632, 0.8767], ["O", 0.9479, 0.5198, 0.8719], ["O", 0.2671, 0.229, 0.6582], ["Dy", 0.6069, 0.2326, 0.7191], ["Dy", 0.7423, 0.5064, 0.6505], ["Mg", 0.0171, 0.849, 0.9391], ["Dy", 0.4882, 0.1094, 0.8726], ["Dy", 0.53, 0.6948, 0.7778], ["O", 0.7657, 0.9617, 0.8475], ["Dy", 0.6571, 0.1483, 0.9347], ["O", 0.1327, 0.8759, 0.6765], ["O", 0.0421, 0.4623, 0.7424], ["O", 0.4975, 0.0234, 0.6235], ["Mg", 0.4905, 0.8529, 0.644], ["Mg", 0.6865, 0.6607, 0.9431], ["O", 0.4463, 0.1182, 0.916], ["Dy", 0.2779, 0.886, 0.7108], ["O", 0.5058, 0.0814, 0.8255], ["O", 0.1627, 0.6018, 0.8326], ["O", 0.1214, 0.4924, 0.9114], ["O", 0.5803, 0.7045, 0.8232], ["Dy", 0.9774, 0.9321, 0.7635], ["O", 0.9482, 0.5433, 0.6588], ["O", 0.8235, 0.1088, 0.9105], ["Dy", 0.0424, 0.1859, 0.6484], ["O", 0.9375, 0.0142, 0.6793], ["O", 0.1903, 0.8569, 0.6219], ["Mg", 0.9725, 0.5992, 0.7486]]}, "definitions": "The barrier for holes is the channel's valence edge less the insulator's, and that for electrons is the insulator's conduction edge less the channel's. By our own rule, the glass's valence edge passes over one filled level for every 20 anions, which in oxides usually puts it 0.2 to 0.7 eV under the highest, and with nitrogen can put it further. Its conduction edge passes over up to as many empty levels that are spread over fewer than ten atoms.", "notes_on_the_results": {"known_limit": "Against 12 measured cases on GaN and SiC, ten of this method's conduction edges were within about 0.8 eV, as often high as low. MgO's was about 3 eV too low, and that of an oxide of Al and Ti 1.5 eV too high. So a change in the barrier for electrons between insulators was no better than predicting none. Where our DFT code holds a lanthanide's 4f shell in the core, it uses pslibrary's PAW files with an added f projector. That projector was set by agreement with VASP, so a repeat in VASP isn't wholly independent. "}, "run_times": ["r²SCAN and HSE06 on the channel's crystal in our DFT code (4 atoms): 11 s on 16 vCPUs (Intel Xeon).", "melt, quench and vibrations of the glass with PET-MAD, 6 runs (96 atoms): 2,315 to 2,962 s each on 4 vCPUs (AMD EPYC).", "r²SCAN relaxation of the glass in our DFT code, 6 runs (96 atoms): 80 to 726 s each on 16 vCPUs (AMD EPYC, Intel Xeon).", "levels of the glass in our DFT code, once with HSE06 and twice with dielectric-dependent PBE0, 6 runs (96 atoms): 178 to 301 s each on 16 vCPUs (AMD EPYC, Intel Xeon).", "melt and quench of the insulator on the channel with PET-MAD, 10 runs (285 atoms): 971 to 2,263 s each on 16 vCPUs (AMD EPYC, Intel Xeon).", "r²SCAN relaxation of the stack in our DFT code, 10 runs (375 atoms): 327 to 1,827 s each on 16 vCPUs (AMD EPYC, Intel Xeon)."]}